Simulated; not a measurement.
{"formula": "BaFeSi4O10", "space_group": "P2_12_12", "property": "surface energy and band edges", "of": {"face": "(0 0 1)", "termination": "Ba, with 2 O at 1.00 Å beneath it as cut"}, "method": {"name": "r²SCAN+U (U = 2.5 eV on Fe) on a slab, with HSE06 for the band edges that are marked so", "program": "dft", "known_error": "Magnets with a gap are untested, and on ten faces of other crystals ionisation energies were on average 0.8 eV too low in r²SCAN and 0.4 eV off in HSE06, and up to 1.7 and 1.1 too low. No slab in those tests had a U."}, "notes": ["The slab was started in the crystal's magnetic order, and no other was tried at the face.", "The moments are sizes, for each element's outermost atoms, however deep those lie. Each is within a sphere whose radius is about 0.4 of its atom's shortest bond, so a change in that bond at the face changes the value by that alone.", "The cut breaks 14.3 Ba–O (2.74 to 2.98 Å) bonds per nm², for the two new faces together.", "In the slab's middle, the orbitals that have a U started from the crystal's own filling. Near its faces they went on from a thinner slab's, which had started from that too. The free atoms were slightly shaken. The outer ions' other fillings weren't searched, and one may lie lower.", "The slab is bare and stoichiometric. A learned potential (PET-OMat) chose its cut and starting positions, from which r²SCAN+U relaxed it, with its middle held. A reconstruction may have been missed.", "The remaining notes are on the crystal's structure and ground state.", "In our tests on oxides, the gap in r²SCAN with a U missed measured ones by 0.5 eV on average, and was about as often too wide as too narrow.", "r²SCAN+U can choose the wrong magnetic order, or give one to a crystal that really has none."], "caution": "Some of these results are doubtful; see the notes after them.", "structure": {"cell": {"a": 7.416, "b": 7.564, "c": 8.084}, "sites": [["Ba", "2a", 0, 0, 0.0236], ["Fe", "2b", 0, 0.5, 0.81], ["Si", "4c", 0.1846, 0.2798, 0.3279], ["Si", "4c", 0.2426, 0.6844, 0.2948], ["O", "4c", 0.0274, 0.7194, 0.2731], ["O", "4c", 0.1499, 0.2762, 0.8528], ["O", "4c", 0.1923, 0.2552, 0.5263], ["O", "4c", 0.2259, 0.6266, 0.7769], ["O", "4c", 0.2251, 0.9705, 0.7194]], "relaxed_in": "r²SCAN+U (U = 2.5 eV on Fe)", "starting_structure": "a calculated one from the Materials Project", "slab": {"atoms": 96, "thickness_A": 24.3, "surface_cell": {"a": 7.42, "b": 7.56, "gamma": 90.0}}}, "values": {"surface_energy_J_per_m2": 0.54, "ionisation_energy_eV": 3.46, "electron_affinity_eV": -0.05, "ionisation_energy_hse06_eV": 3.67, "electron_affinity_hse06_eV": -0.44, "tensile_surface_stress_averaged_over_directions_N_per_m": -0.6, "outer_atoms_move_out_from_slab_middle_A": {"Ba": -0.46}, "moment_within_spheres_of_topmost_atoms_μB": {"Fe": 3.43}, "their_moment_within_spheres_in_the_crystal_μB": {"Fe": 3.39}}, "ground_state": {"method": "r²SCAN+U", "program": "dft", "energy_above_hull_meV_per_atom": 0, "magnetic_order": "ferromagnetic", "kind_of_order_is_decided_in_this_method": false}, "notes_on_the_results": {"notes": ["In HSE06 the crystal and the slab may have their open shells in different states, so its band edges are less sure.", "Another cut of this face gives 0.64 J/m².", "The remaining notes are on the crystal's structure and ground state.", "The magnetic order is undecided, since the lowest states are too close to rank with confidence.", "The gap depends on the order: in r²SCAN+U and on the same k-points, another state, with opposed spins and no net moment, has a gap that is 0.10 eV wider."]}, "run_times": {"this_property": ["The learned potential PET-OMat, first guess at the structure, which DFT may not use (32 atoms): 19 s on 4 vCPUs (AMD EPYC).", "The learned potential PET-OMat, screening and relaxations of candidate slabs, 6 runs: from 9 s (at most 96 atoms) to 9.1 min (at most 200 atoms, 4 faces) on 16 vCPUs, summing to 29 min.", "r²SCAN+U relaxation in a fixed cell, 10 runs (spin-polarised): from 37 s (32 atoms, 3×3×3 k-mesh, 6 steps) to 37 min (192 atoms, 3 k-points, cell with vacuum, 21 steps) on 16 vCPUs (AMD EPYC), summing to 67 min.", "r²SCAN+U single point (32 atoms, 3×3×3 k-mesh, spin-polarised): 48 s on 4 vCPUs (AMD EPYC).", "r²SCAN+U single point, 11 runs (spin-polarised): from 17 s (32 atoms, 48 k-points) to 7.8 min (192 atoms, 6 k-points, cell with vacuum) on 16 vCPUs (AMD EPYC), summing to 20 min.", "r²SCAN+U single point with band energies, 4 runs (spin-polarised): from 15 s (32 atoms, 3×3×3 k-mesh, bands at 1 k-point) to 17 min (192 atoms, 6 k-points, bands at 17 k-points, cell with vacuum) on 16 vCPUs (AMD EPYC), summing to 24 min.", "HSE06 single point with band energies (32 atoms, 3×3×3 k-mesh, bands at 3 k-points, spin-polarised): 84 s on 16 vCPUs (AMD EPYC).", "HSE06 single point, 2 runs (64 atoms, 4 k-points, spin-polarised, cell with vacuum): 47 to 54 min each on 16 vCPUs (AMD EPYC).", "Together these used 65 vCPU-hours.", "These runs were for 4 cuts of its faces together."]}}